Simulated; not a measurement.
{"formula": "Pd5Ga2Sn", "space_group": "I4/mcm", "property": "relaxed structure and formation energy", "method": {"name": "r²SCAN", "program": "dft", "known_error": "On alloys and other crystals with few anions or none in our tests, it missed measured formation enthalpies by 0.05 eV per atom and volumes by 1.5% on average. Its competing phases and elements may have used any of our builds. Put on one zero, their energies agreed within 0.13 meV per atom in nine of ten, but about one magnetic run in fifty ended in another state."}, "notes": ["A learned potential took the relaxation's first steps, and DFT finished it. No distortion of lower symmetry was looked for, except any that an order of spins or orbitals brings, so the crystal may be unstable against one.", "The values with spin–orbit coupling rest on a further run, with no atom moved. All the others leave it out.", "The hull is built from a list of measured and predicted phases of these elements, in the same method. Most of those were relaxed by a learned potential and then loosely by DFT, which in a few left the potential's cell as it was.", "In our tests the cohesive energies of 22 transition metals missed by 0.4 eV per atom on average, and a compound carries its elements' errors in proportion.", "The states at the Fermi level are averaged over about 0.1 eV.", "A label such as Pd1 counts that element's sites, in the structure's order.", "The formation energy is relative to fcc Pd (ferromagnetic in r²SCAN, unlike the real metal; the moments lower that metal by about 10 meV per Pd atom), α-Ga and grey Sn.", "Our list of phases has no other structure of this formula, so none was compared.", "r²SCAN puts grey tin, the reference for Sn, about 0.1 eV per atom too far below white tin, the metal (against the real difference in Mehl et al., arXiv:2010.07168). So a metal's formation energy can be about 0.1 eV too high for each Sn atom, as our fit to measured intermetallics also finds, with a wide scatter. That changes its energy above the hull only where elemental Sn is a competing phase."], "values": {"formation_energy_eV_per_atom": -0.566, "energy_above_hull_meV_per_atom": 44, "cohesive_energy_eV_per_atom": 4.25, "band_gap_eV": 0.0, "states_at_fermi_level_per_eV_per_atom": 0.34, "unenhanced_sommerfeld_coefficient_mJ_per_K2_per_mol_of_atoms": 0.8, "density_g_per_cm3": 10.52, "volume_Å3_per_atom": 15.59, "magnetic_order": "none", "formation_energy_with_spin_orbit_eV_per_atom": -0.561, "band_gap_with_spin_orbit_eV": 0.0, "states_at_fermi_level_with_spin_orbit_per_eV_per_atom": 0.34, "dimensions_of_bonding": 3, "is_polar": false, "nearest_neighbours_Å": {"Pd–Ga": 2.53, "Pd–Sn": 2.71}, "neighbours": {"Pd1": "4 Ga at 2.60 Å, 2 Sn at 2.71 Å and 8 Pd at 3.04 Å", "Pd2": "3 Ga (1 at 2.53 and 2 at 2.59 Å), 2 Sn at 2.79 Å and 6 Pd at 2.85 to 3.04 Å", "Ga": "8 Pd (2 at 2.53, 4 at 2.59 and 2 at 2.60 Å) and 1 Ga at 2.77 Å", "Sn": "10 Pd (2 at 2.71 and 8 at 2.79 Å)"}, "shortest_distances_of_other_pairs_Å": {"Ga–Sn": 3.76}, "lowest_mixture_of_other_formulas": [{"formula": "Pd2Ga", "space_group": "Pnma", "share_of_atoms": 0.75, "formation_energy_eV_per_atom": -0.645, "structure_is_from": "the Materials Project"}, {"formula": "PdSn", "space_group": "Pnma", "share_of_atoms": 0.25, "formation_energy_eV_per_atom": -0.503, "structure_is_from": "the Materials Project"}], "energy_above_that_mixture_meV_per_atom": 44}, "structure": {"cell": {"a": 6.785, "c": 10.837}, "sites": [["Pd", "4c", 0, 0, 0], ["Pd", "16l", 0.1536, 0.6536, 0.1499], ["Ga", "8h", 0.3556, 0.8556, 0], ["Sn", "4a", 0, 0, 0.25]], "relaxed_in": "r²SCAN", "before_relaxation": {"source": "a calculated one from the Alexandria database", "space_group": "I4/mcm", "cell": {"a": 6.798, "c": 11.101}, "sites": [["Pd", "4c", 0, 0, 0], ["Pd", "16l", 0.1533, 0.6533, 0.1509], ["Ga", "8h", 0.3555, 0.8555, 0], ["Sn", "4a", 0, 0, 0.25]]}}, "notes_on_the_results": {"notes": ["No lower state came from starting with parallel spins."]}, "run_times": {"relaxation_and_ground_state": ["The learned potential PET-MAD, first guess at the structure, which DFT may not use (16 atoms): 18 s on 4 vCPUs (Intel Xeon).", "r²SCAN single point, 5 runs (16 atoms): from 16 s (128 k-points, light settings) to 40 s (432 k-points) on 4 vCPUs (Intel Xeon), summing to 2.1 min.", "r²SCAN relaxation, 2 runs (16 atoms): 11 s (144 k-points, 5 steps) and 16 s (432 k-points, 4 steps) on 16 vCPUs (Intel Xeon).", "r²SCAN single point with band energies (16 atoms, 200 k-points, bands at 90 k-points): 13 s on 16 vCPUs (Intel Xeon).", "r²SCAN single point with density of states (16 atoms, 75 k-points, 600-point k-mesh for the density of states): 11 s on 16 vCPUs (Intel Xeon).", "r²SCAN+SOC single point with density of states (16 atoms, 75 k-points, 600-point k-mesh for the density of states): 32 s on 16 vCPUs (Intel Xeon).", "Together these used 32 vCPU-minutes."]}}